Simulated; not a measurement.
{"formula": "ZrNi2ZnAl4", "space_group": "I4/mmm", "property": "electric field gradients and quadrupole couplings", "method": {"name": "r²SCAN", "program": "our DFT code", "known_error": "In our tests on 74 crystals, 83 quadrupole couplings of various elements lay typically 10% from the measured ones, and within 25% four times in five, though small ones can be far off."}, "notes": ["The gradients are for atoms at rest. Vzz is the tensor's principal value of largest size. A coupling is the size of eQVzz/h, for the isotope's tabulated quadrupole moment Q (Stone, IAEA, INDC(NDS)-0833, 2021).", "The gradient at Ni is less sure than the known error says. In our repeats of gradients over 0.3 × 10²¹ V/m² that passed our other checks, our DFT code's and VASP's sizes differed by over a quarter at 17 of 48 sites of Ni and 12 of 44 of Ir, against 4% of all others."], "caution": "Some of these results are doubtful; see the notes after them.", "structure": {"cell": {"a": 3.989, "c": 14.46}, "sites": [["Zr", "2a", 0, 0, 0], ["Ni", "4e", 0, 0, 0.2381], ["Zn", "2b", 0, 0, 0.5], ["Al", "8g", 0, 0.5, 0.1468]], "relaxed_in": "r²SCAN", "starting_structure": "a calculated one, made by putting other elements into a structure from the Materials Project or the Crystallography Open Database and relaxing it with the learned potential PET-OMat"}, "values": {"sites": {"Zr": {"Vzz_1e21_V_per_m2": 0.44, "asymmetry": 0.0, "isotope": "91Zr", "quadrupole_coupling_size_MHz": 1.86, "highest_NQR_line_MHz": 0.557}, "Ni": {"Vzz_1e21_V_per_m2": -2.23, "asymmetry": 0.0, "isotope": "61Ni", "quadrupole_coupling_size_MHz": 8.75, "highest_NQR_line_MHz": 4.37}, "Zn": {"Vzz_1e21_V_per_m2": 5.25, "asymmetry": 0.0, "isotope": "67Zn", "quadrupole_coupling_size_MHz": 15.5, "highest_NQR_line_MHz": 4.65}, "Al": {"Vzz_1e21_V_per_m2": 2.14, "asymmetry": 0.39, "Vzz_axis": "at right angles to c", "isotope": "27Al", "quadrupole_coupling_size_MHz": 7.58, "highest_NQR_line_MHz": 2.21}}}, "ground_state": {"method": "r²SCAN", "program": "our DFT code", "energy_above_hull_meV_per_atom": 35, "magnetic_order": "none"}, "notes_on_the_results": {"notes": ["By Löwdin's projections, Al's p orbital along the axis of Vzz holds 0.75 electrons, and the two across it 0.86 each on average. These counts move charge from anions to cations, so they compare only between sites with like neighbours, and to about 0.03 electron. In our tests an imbalance of under 0.2 electron followed the gradient poorly.", "At Zr, Ni and Zn, a coarser mesh of k-points may change the gradient by up to a quarter, or by 0.04 × 10²¹ V/m² where it is small."]}, "run_times": {"this_property": ["Our DFT code, r²SCAN single point with electric field gradients (8 atoms, 3,456 k-points): 13 s on 16 vCPUs (AMD EPYC).", "Our DFT code, r²SCAN single point with electric field gradients (8 atoms, 1,728 k-points): 25 s on 4 vCPUs (AMD EPYC).", "Our DFT code, r²SCAN single point (8 atoms, 800 k-points): 16 s on 4 vCPUs (AMD EPYC).", "Together these used 6.2 vCPU-minutes."]}}